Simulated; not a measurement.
{"formula": "WO3", "space_group": "P2_1/c", "property": "point defect", "of": {"defect": "Cl on O's site", "site": ["O", "4e", 0.2238, 0.0355, 0.5055]}, "method": {"name": "HSE06 supercell at one k-point, with the atoms relaxed from where r²SCAN left them after a search in PBEsol, and corrected for its size, with r²SCAN's changes of energy in a larger supercell of 128 atoms", "program": "VASP 6.6.1, with our DFT code for the band gap and the permittivities, and pydefect 0.10.1 for the correction", "known_error": "Twenty donors' levels were 0.13 eV from measured ones on average, but the eight deeper than 0.1 eV were 0.3 off and the worst 1.2; those tests had no larger supercell and no relaxation in the hybrid."}, "notes": ["Only the nearest neighbours are listed, so longer bonds may be left out. An element's sites are numbered in the order in which the structure lists them.", "In such a compound of W, HSE06's gap may be too wide as well as too narrow, and the levels' depths err with it.", "The remaining notes are on the crystal's structure and ground state.", "The gap in r²SCAN is typically 20 to 30% too narrow, by our tests."], "caution": "Some of these results are doubtful; see the notes after them.", "structure": {"cell": {"a": 7.341, "b": 7.554, "c": 10.603, "beta": 133.12}, "sites": [["W", "4e", 0.0331, 0.0301, 0.2807], ["W", "4e", 0.4688, 0.5255, 0.7168], ["O", "4e", 0.0229, 0.2406, 0.7353], ["O", "4e", 0.2134, 0.0106, 0.9951], ["O", "4e", 0.2238, 0.0355, 0.5055], ["O", "4e", 0.2787, 0.5339, 0.2787], ["O", "4e", 0.2801, 0.5336, 0.7807], ["O", "4e", 0.5026, 0.7405, 0.2206]], "relaxed_in": "r²SCAN", "starting_structure": "a measured one from the Crystallography Open Database"}, "values": {"host_band_gap_eV": 2.9, "stable_charges": [1, 0], "transition_levels": [{"charges": "+1/0", "above_valence_band_eV": null, "below_conduction_band_eV": null}]}, "ground_state": {"method": "r²SCAN", "program": "our DFT code", "energy_above_hull_meV_per_atom": 0, "magnetic_order": "none"}, "notes_on_the_results": {"notes": ["Charges from +1 to −1 were calculated, in a supercell of 64 atoms whose images lie 10.5 Å apart. There, at one mean-value k-point, away from Γ, VASP relaxed 25 defect structures with PBEsol, and then, with r²SCAN, the best at each charge that the defect held. A relaxation stops, often at its first step in the second functional, once it is predicted to gain under 4 meV more in the first or 8 meV in the second, and that gain is counted. One that runs out of steps may have up to 50 meV left. The size correction (after Kumagai and Oba) uses a static permittivity of 11 to over 200 by axis. Each of three sites of O had its own search through the charges. The numbers here are for the site O3, on which the defect costs least in r²SCAN, to within 0.05 eV, at a charge of +1. Of the six sites that O has, only three were calculated.", "VASP then relaxed the perfect cell and two of the defect's structures in HSE06, on the same lattice. The perfect cell's atoms moved by up to 0.07 Å, which gained 0.17 eV, and the defect's structures were given the same moves beforehand. The valence-band top is the perfect cell's highest level, moved by r²SCAN's step from its k-point to the true top, and the gap of 2.9 eV is HSE06's by our DFT code. These values leave out spin–orbit coupling, which narrows the ground state's gap by 0.08 eV.", "A carrier is widely spread in the hybrid. In so small a cell its exchange with itself and the size correction then make its level too deep, so that isn't settled.", "With r²SCAN, VASP also relaxed the states that are stable or nearly so in a larger supercell, of 128 atoms whose images lie 13.0 Å apart, and corrected them likewise. That changed their energies by +0.19 eV at +1. HSE06 wasn't run in that cell, and its energies at those charges are given the same changes.", "As the Fermi level rises through the gap, the defect's charge goes from +1 to 0. (+1/0) isn't settled, and came out 2.77 eV above the valence-band top and 0.13 eV below the conduction-band bottom. No negative state was found to be stable in the gap.", "Counting from the valence-band top, the study from r²SCAN's energies, in the same gap, has (+1/0) shallow, under 0.01 eV from the conduction-band bottom by a hydrogen-like model.", "At a charge of +1, it has 2 W at 2.39 to 2.47 Å and 5 O at 2.70 to 2.89 Å, where O had 2 W at 1.75 to 2.16 Å and 4 O at 2.67 to 2.73 Å, and lies 0.6 Å off the site. At a charge of 0, with one unpaired electron and 42% of the atoms' spin on two W, it has 2 W at 2.38 to 2.47 Å and 4 O at 2.73 to 2.85 Å, where O had 2 W at 1.75 to 2.16 Å and 4 O at 2.67 to 2.73 Å, and lies 0.6 Å off the site.", "The defect's own relaxation in HSE06 gained 0.04 eV at +1 and 0.19 eV at 0. At a charge of 0 a carrier has a wide orbital, which in so small a cell gains up to 0.15 eV too much by exchange with itself, so it may be bound that much less.", "The levels on the other sites are only for information, and are from r²SCAN's energies in the first supercell, counted from HSE06's valence-band top. On O1 it costs 0.18 eV more in mid-gap, and has (+1/0) shallow, under 0.01 eV from the conduction-band bottom by a hydrogen-like model. On O5 it costs 0.45 eV more in mid-gap, and has (+1/0) shallow, under 0.01 eV from the conduction-band bottom by a hydrogen-like model."]}, "run_times": {"this_property": ["Our DFT code, HSE06 single point with band energies (32 atoms, 3×3×3 k-mesh, bands at 6 k-points): 4.5 min on 16 vCPUs (AMD EPYC).", "Our DFT code, r²SCAN single point with band energies (32 atoms, 54 k-points, bands at 4 k-points): 7 s on 16 vCPUs (AMD EPYC).", "Our DFT code, r²SCAN DFPT Γ-point phonons, permittivity and Born charges with their ground state (32 atoms, 36 k-points, 36-point k-mesh for the density and further k-points of its own for the field's response): 10 s on one H100 GPU.", "Our DFT code, r²SCAN DFPT Γ-point phonons with their ground state (32 atoms, 128 k-points): 2.9 min on 16 vCPUs (AMD EPYC).", "pydefect, finite-size charge corrections, 30 runs: 2 to 3 s each on 4 vCPUs (AMD EPYC), summing to 80 s.", "Its runs, timed or not, include those on the perfect crystal, and the semilocal search for the defect's structures."]}}